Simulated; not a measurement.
{"material": "amorphous Ni₅₀W₃₃B₁₇", "nominal_atomic_percent": {"B": 17.0, "Ni": 50.0, "W": 33.0}, "how_its_cells_were_made": "The learned potential PET-MAD-S 1.6 cooled 6 melts of about 100 atoms (starting temperature 4000 to 4400 K) at 110 to 120 K/ps, with its pressure corrected to DFT's, to 45% of their starting temperature, and then to 300 K in a few ps. VASP, in r²SCAN at one k-point, without spin, then relaxed each glass's atoms and volume at 0 K. So fast a quench leaves more disorder than a real glass has, and the composition may really crystallise or unmix.", "cell": "Number 5 of 6. One cell's values scatter about the glass's.", "atoms_in_the_cell": {"B": 16, "Ni": 48, "W": 32}, "structure": {"method": "A learned potential's quench, relaxed in r²SCAN by VASP.", "cubic_cell_side_angstrom": 10.373, "positions_angstrom": {"B": [[10.1, 9.36, 9.1], [9.98, 5.72, 7.22], [2.59, 6.77, 5.36], [2.15, 7.8, 1.89], [5.72, 3.62, 9.29], [6.72, 4.26, 4.83], [5.45, 7.13, 7.71], [3.62, 0.16, 0.72], [6.51, 6.15, 5.02], [4.14, 10.12, 4.1], [8.72, 1.85, 0.58], [7.18, 9.9, 2.66], [1.79, 1.8, 3.04], [1.95, 0.48, 6.82], [7.11, 2.39, 4.71], [7.03, 4.91, 1.5]], "Ni": [[8.46, 6.28, 1.3], [2.42, 1.82, 1.11], [6.95, 7.64, 6.35], [2.79, 5.43, 3.92], [0.06, 10.32, 3.41], [6.03, 0.78, 4.09], [0.14, 1.69, 1.71], [8.81, 1.51, 5.62], [9.0, 10.14, 1.35], [8.9, 8.03, 10.11], [3.93, 1.52, 3.15], [9.01, 8.9, 7.42], [8.46, 6.7, 7.93], [1.32, 4.91, 8.0], [2.62, 3.18, 4.51], [8.19, 5.41, 5.96], [0.45, 8.72, 1.34], [5.03, 9.82, 2.15], [3.81, 3.71, 2.31], [2.59, 6.03, 9.72], [6.76, 2.59, 6.6], [4.5, 9.23, 7.87], [5.84, 6.58, 1.79], [5.3, 10.04, 9.99], [8.69, 3.7, 4.43], [3.2, 5.0, 6.3], [6.79, 8.38, 8.72], [0.31, 2.45, 4.24], [9.83, 5.71, 3.4], [5.74, 5.05, 6.47], [1.53, 9.26, 8.06], [8.35, 2.26, 8.82], [5.12, 5.3, 3.79], [0.91, 7.18, 6.52], [7.21, 3.28, 0.21], [4.79, 5.36, 8.64], [5.87, 1.63, 8.69], [4.98, 3.1, 4.93], [5.2, 4.64, 0.59], [7.5, 5.56, 3.38], [0.81, 0.19, 10.22], [6.91, 8.66, 0.95], [5.39, 9.29, 5.51], [6.85, 0.92, 1.17], [9.25, 7.42, 5.23], [7.25, 4.35, 8.14], [4.66, 6.97, 5.65], [2.08, 0.85, 4.77]], "W": [[9.15, 3.87, 1.79], [8.93, 8.12, 2.83], [7.0, 6.07, 9.79], [4.16, 1.01, 6.3], [9.39, 4.85, 9.5], [0.64, 6.23, 1.14], [8.42, 1.49, 3.09], [6.47, 7.95, 3.67], [10.3, 0.89, 7.79], [0.52, 2.68, 9.74], [3.13, 7.12, 7.68], [3.05, 0.89, 8.93], [0.28, 9.57, 5.66], [3.36, 6.01, 1.59], [8.07, 9.64, 4.86], [2.37, 9.94, 2.52], [8.05, 10.33, 9.49], [9.54, 3.47, 7.03], [4.33, 3.19, 7.57], [0.5, 7.15, 9.0], [2.69, 8.69, 10.29], [6.97, 0.12, 7.07], [3.83, 7.86, 3.43], [2.87, 8.99, 5.77], [1.35, 3.97, 2.28], [6.31, 3.15, 2.71], [4.87, 7.49, 10.04], [4.8, 2.11, 0.51], [2.89, 3.68, 9.76], [0.71, 4.89, 5.31], [1.08, 7.62, 3.85], [1.8, 2.72, 6.87]]}}, "density": {"method": "The volume that VASP's r²SCAN gave after the learned potential's quench.", "known_error": "Against 31 measured amorphous metals it was 3% high on average, and its root-mean-square error in a change was 9%.", "g_per_cm3": 13.2}, "resistivity": {"method": "Calculated by the Kubo–Greenwood formula, in r²SCAN without spin, by our plane-wave PAW DFT code, at 500 eV on a shifted 3×3×3 mesh. The formula's delta function is broadened to a half-width of 0.1 eV at 1/e of its height. The conductivity is averaged over the axes. The structure is VASP's relaxed one, with no thermal motion, so the temperature enters only by the Fermi function. Spin–orbit coupling, localisation beyond the cell, and a real sample's impurities, voids and surfaces are left out.", "known_error": "It narrowly missed our bar on 93 measured amorphous metals with under 40% of Mn, Fe and Co. It was about 10% low on average, and the root-mean-square error of the logarithm was 26% (32% among films), against 53% for one constant. By a split made afterwards, the 71 that are based on transition metals give 21% against 28%, with 83% of clearly different pairs in the right order, where our bar is 85%. All ten that measure over 300 µΩ cm came out at 0.4 to 0.7 of that. Only one of the 93 held nitrogen, and none was a boride or phosphide of an early transition metal.", "at_300_k_microohm_cm": 155.0, "at_other_broadenings_microohm_cm": {"0.05 eV": 163.0, "0.2 eV": 152.0, "0.4 eV": 145.0}, "notes_on_the_results": {"cautions": ["Among the checked alloys that were calculated at 100 to 200 µΩ cm, one constant did as well as this method (22%), so a small difference from another such alloy may not be real."]}}, "density_of_states": {"method": "Our sums over the same levels, in r²SCAN without spin, by our plane-wave PAW DFT code, each broadened by exp(−x²/s²) with s = 0.15 eV, and counting both spins.", "known_error": "It wasn't checked against measurements. A measured Sommerfeld coefficient is larger than the bare one, by the electrons' coupling to vibrations and spins.", "at_the_fermi_level_per_ev_and_atom": 0.67}, "run_times": ["r²SCAN ground state and Kubo–Greenwood sums in our DFT code (96 atoms): 169 s on 16 vCPUs (AMD EPYC)."]}